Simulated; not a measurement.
{"material": "amorphous Y₀.₇La₀.₃O₁.₅ on GaN", "family": "amorphous insulators on GaN and silicon carbide", "design": {"channel": "GaN", "host": "Y", "guest": "La", "share": 0.3, "nitrogen": 0}, "what": "one periodic stack of amorphous Y₀.₇La₀.₃O₁.₅ and GaN(0001), with two interfaces", "formula": "Ga120La12Y28H18N120O69", "method": "Quenched from the melt with the learned potential PET-MAD, and partly relaxed in r²SCAN with the channel's inner planes held. The barriers use this stack's line-up, HSE06 edges for the channel, and dielectric-dependent PBE0 edges for the vibrating glass. The channel is two mirrored halves, whose backs are capped with hydrogen and face each other across a gap.", "check_against_measurements": {"summary": "Barriers for holes were compared with 18 photoemission values from three groups, mostly of simple oxides on GaN. A change of insulator within one group's values was 0.63 eV off, against 1.03 eV for predicting no change, but among the metal oxides alone it was hardly better than predicting no change. Barriers for electrons failed the same check (1.6 eV off, no better than no change), and oxynitrides, the interface's own dipole and the other properties are unchecked.", "properties": {"barrier for holes": {"bar": "missed, with an error in a change of 0.63 eV, where 0.5 was allowed and predicting no change gives 1.03", "least_change_taken_as_resolved": "0.65 eV"}}, "failed": {"barrier for electrons": "an error in a change of 1.63 eV, against a bar of 0.50 and 1.60 for predicting no change"}}, "known_limit": "Against 12 measured cases on GaN and SiC, ten of this method's conduction edges were within about 0.8 eV, as often high as low. MgO's was about 3 eV too low, and that of an oxide of Al and Ti 1.5 eV too high. So a change in the barrier for electrons between insulators was no better than predicting none.", "caveats": ["By our own rule, a cell is partly crystallised if its cations' strongest Bragg peak is over half a perfect crystal's. Glassy ones have 0.15 to 0.4 of it, and some lie between.", "The hybrid's gaps of these glasses can miss those of real films by about 2 eV either way. Silica's is 9.9 eV against a measured 8.9 (Afanas'ev and Stesmans, 2000), and MgO's barriers on GaN are 2.3 eV for holes and 0.1 for electrons, against a measured 1.2 and 2.8 (Supardan and colleagues, 2019)."], "quench_ps": 13.8, "partly_crystallised": false, "strongest_bragg_peak_of_the_cations": 0.327, "barriers_ev": {"electrons": 1.874, "holes": 0.4}, "r2scan_gap_at_one_k_point_ev": 2.087, "largest_force_left_ev_angstrom": 0.064, "structure_from_learned_potential": {"lattice_angstrom": [[9.567, 5.524, 0.0], [-9.567, 5.524, 0.0], [0.0, 0.0, 46.417]], "sites_fractional": [["Ga", 0.0029, 0.5012, 0.6039], ["Ga", 0.1733, 0.8359, 0.6054], ["Ga", 0.0036, 0.0031, 0.6046], ["Ga", 0.1733, 0.3401, 0.6029], ["Ga", 0.3344, 0.6692, 0.6036], ["Ga", 0.3401, 0.1696, 0.6056], ["Ga", 0.5023, 0.5037, 0.6045], ["Ga", 0.6688, 0.8348, 0.6082], ["Ga", 0.5018, 0.0042, 0.6039], ["Ga", 0.6752, 0.3409, 0.6063], ["Ga", 0.8458, 0.6727, 0.6037], ["Ga", 0.8357, 0.1677, 0.5954], ["N", 0.1678, 0.6681, 0.5901], ["N", 0.336, 0.0031, 0.5904], ["N", 0.1717, 0.17, 0.5913], ["N", 0.3386, 0.5054, 0.5895], ["N", 0.5052, 0.8372, 0.5915], ["N", 0.5062, 0.3372, 0.5917], ["N", 0.6739, 0.6719, 0.5922], ["N", 0.834, 0.9987, 0.591], ["N", 0.6702, 0.1721, 0.5903], ["N", 0.8376, 0.5025, 0.5902], ["N", 0.0085, 0.8406, 0.5904], ["N", 0.0036, 0.3342, 0.5893], ["Ga", 0.167, 0.6675, 0.5484], ["Ga", 0.3328, 0.0001, 0.5486], ["Ga", 0.1678, 0.1668, 0.5489], ["Ga", 0.3347, 0.5012, 0.548], ["Ga", 0.5011, 0.8337, 0.5491], ["Ga", 0.5006, 0.3338, 0.5492], ["Ga", 0.6676, 0.6675, 0.5494], ["Ga", 0.833, 0.9967, 0.5479], ["Ga", 0.6647, 0.1676, 0.5476], ["Ga", 0.8334, 0.5, 0.5485], ["Ga", 0.0016, 0.8341, 0.5485], ["Ga", 0.0025, 0.3357, 0.547], ["N", 0.0, 0.5, 0.5347], ["N", 0.1667, 0.8333, 0.5347], ["N", 0.0, 0.0, 0.5347], ["N", 0.1667, 0.3333, 0.5347], ["N", 0.3333, 0.6667, 0.5347], ["N", 0.3333, 0.1667, 0.5347], ["N", 0.5, 0.5, 0.5347], ["N", 0.6667, 0.8333, 0.5347], ["N", 0.5, 0.0, 0.5347], ["N", 0.6667, 0.3333, 0.5347], ["N", 0.8333, 0.6667, 0.5347], ["N", 0.8333, 0.1667, 0.5347], ["Ga", 0.0, 0.5, 0.4926], ["Ga", 0.1667, 0.8333, 0.4926], ["Ga", 0.0, 0.0, 0.4926], ["Ga", 0.1667, 0.3333, 0.4926], ["Ga", 0.3333, 0.6667, 0.4926], ["Ga", 0.3333, 0.1667, 0.4926], ["Ga", 0.5, 0.5, 0.4926], ["Ga", 0.6667, 0.8333, 0.4926], ["Ga", 0.5, 0.0, 0.4926], ["Ga", 0.6667, 0.3333, 0.4926], ["Ga", 0.8333, 0.6667, 0.4926], ["Ga", 0.8333, 0.1667, 0.4926], ["N", 0.1667, 0.6667, 0.4788], ["N", 0.3333, 1.0, 0.4788], ["N", 0.1667, 0.1667, 0.4788], ["N", 0.3333, 0.5, 0.4788], ["N", 0.5, 0.8333, 0.4788], ["N", 0.5, 0.3333, 0.4788], ["N", 0.6667, 0.6667, 0.4788], ["N", 0.8333, 1.0, 0.4788], ["N", 0.6667, 0.1667, 0.4788], ["N", 0.8333, 0.5, 0.4788], ["N", 0.0, 0.8333, 0.4788], ["N", 1.0, 0.3333, 0.4788], ["Ga", 0.1667, 0.6667, 0.4366], ["Ga", 0.3333, 1.0, 0.4366], ["Ga", 0.1667, 0.1667, 0.4366], ["Ga", 0.3333, 0.5, 0.4366], ["Ga", 0.5, 0.8333, 0.4366], ["Ga", 0.5, 0.3333, 0.4366], ["Ga", 0.6667, 0.6667, 0.4366], ["Ga", 0.8333, 1.0, 0.4366], ["Ga", 0.6667, 0.1667, 0.4366], ["Ga", 0.8333, 0.5, 0.4366], ["Ga", 0.0, 0.8333, 0.4366], ["Ga", 1.0, 0.3333, 0.4366], ["N", 0.0, 0.5, 0.4228], ["N", 0.1667, 0.8333, 0.4228], ["N", 0.0, 0.0, 0.4228], ["N", 0.1667, 0.3333, 0.4228], ["N", 0.3333, 0.6667, 0.4228], ["N", 0.3333, 0.1667, 0.4228], ["N", 0.5, 0.5, 0.4228], ["N", 0.6667, 0.8333, 0.4228], ["N", 0.5, 0.0, 0.4228], ["N", 0.6667, 0.3333, 0.4228], ["N", 0.8333, 0.6667, 0.4228], ["N", 0.8333, 0.1667, 0.4228], ["Ga", 0.0, 0.5, 0.3807], ["Ga", 0.1667, 0.8333, 0.3807], ["Ga", 0.0, 0.0, 0.3807], ["Ga", 0.1667, 0.3333, 0.3807], ["Ga", 0.3333, 0.6667, 0.3807], ["Ga", 0.3333, 0.1667, 0.3807], ["Ga", 0.5, 0.5, 0.3807], ["Ga", 0.6667, 0.8333, 0.3807], ["Ga", 0.5, 0.0, 0.3807], ["Ga", 0.6667, 0.3333, 0.3807], ["Ga", 0.8333, 0.6667, 0.3807], ["Ga", 0.8333, 0.1667, 0.3807], ["N", 0.1667, 0.6667, 0.3669], ["N", 0.3333, 1.0, 0.3669], ["N", 0.1667, 0.1667, 0.3669], ["N", 0.3333, 0.5, 0.3669], ["N", 0.5, 0.8333, 0.3669], ["N", 0.5, 0.3333, 0.3669], ["N", 0.6667, 0.6667, 0.3669], ["N", 0.8333, 1.0, 0.3669], ["N", 0.6667, 0.1667, 0.3669], ["N", 0.8333, 0.5, 0.3669], ["N", 0.0, 0.8333, 0.3669], ["N", 1.0, 0.3333, 0.3669], ["H", 0.3333, 1.0, 0.3449], ["H", 0.1667, 0.1667, 0.3449], ["H", 0.3333, 0.5, 0.3449], ["H", 0.5, 0.8333, 0.3449], ["H", 0.6667, 0.6667, 0.3449], ["H", 0.6667, 0.1667, 0.3449], ["H", 0.8333, 0.5, 0.3449], ["H", 0.0, 0.8333, 0.3449], ["H", 1.0, 0.3333, 0.3449], ["Ga", 0.9981, 0.4969, 0.999], ["Ga", 0.1663, 0.833, 0.9968], ["Ga", 0.9939, 0.9956, 0.9969], ["Ga", 0.164, 0.3318, 0.0089], ["Ga", 0.3339, 0.6706, 0.0003], ["Ga", 0.3312, 0.17, 0.0009], ["Ga", 0.4969, 0.498, 0.9984], ["Ga", 0.6679, 0.8315, 0.0003], ["Ga", 0.5003, 0.9977, 0.0086], ["Ga", 0.6644, 0.3288, 0.9995], ["Ga", 0.8315, 0.6618, 0.9988], ["Ga", 0.8329, 0.1603, 0.0006], ["N", 0.164, 0.6664, 0.0129], ["N", 0.3321, 0.9996, 0.0132], ["N", 0.1602, 0.1621, 0.0145], ["N", 0.3321, 0.5011, 0.0139], ["N", 0.5006, 0.8315, 0.0155], ["N", 0.4999, 0.3339, 0.0138], ["N", 0.6638, 0.6621, 0.0135], ["N", 0.833, 0.9964, 0.0147], ["N", 0.6676, 0.1648, 0.0147], ["N", 0.8321, 0.4947, 0.0136], ["N", 0.0009, 0.8325, 0.0122], ["N", 0.9966, 0.3313, 0.0148], ["Ga", 0.1657, 0.6669, 0.0552], ["Ga", 0.3307, 0.9991, 0.0565], ["Ga", 0.1648, 0.1634, 0.0569], ["Ga", 0.3358, 0.5022, 0.0567], ["Ga", 0.5008, 0.8316, 0.0574], ["Ga", 0.5009, 0.3344, 0.0557], ["Ga", 0.667, 0.6659, 0.0554], ["Ga", 0.8339, 0.9992, 0.056], ["Ga", 0.6687, 0.1687, 0.057], ["Ga", 0.8334, 0.5, 0.0555], ["Ga", 0.9999, 0.8331, 0.0546], ["Ga", 0.9978, 0.3337, 0.0571], ["N", 0.0, 0.5, 0.0697], ["N", 0.1667, 0.8333, 0.0697], ["N", 0.0, 0.0, 0.0697], ["N", 0.1667, 0.3333, 0.0697], ["N", 0.3333, 0.6667, 0.0697], ["N", 0.3333, 0.1667, 0.0697], ["N", 0.5, 0.5, 0.0697], ["N", 0.6667, 0.8333, 0.0697], ["N", 0.5, 0.0, 0.0697], ["N", 0.6667, 0.3333, 0.0697], ["N", 0.8333, 0.6667, 0.0697], ["N", 0.8333, 0.1667, 0.0697], ["Ga", 0.0, 0.5, 0.1119], ["Ga", 0.1667, 0.8333, 0.1119], ["Ga", 0.0, 0.0, 0.1119], ["Ga", 0.1667, 0.3333, 0.1119], ["Ga", 0.3333, 0.6667, 0.1119], ["Ga", 0.3333, 0.1667, 0.1119], ["Ga", 0.5, 0.5, 0.1119], ["Ga", 0.6667, 0.8333, 0.1119], ["Ga", 0.5, 0.0, 0.1119], ["Ga", 0.6667, 0.3333, 0.1119], ["Ga", 0.8333, 0.6667, 0.1119], ["Ga", 0.8333, 0.1667, 0.1119], ["N", 0.1667, 0.6667, 0.1257], ["N", 0.3333, 1.0, 0.1257], ["N", 0.1667, 0.1667, 0.1257], ["N", 0.3333, 0.5, 0.1257], ["N", 0.5, 0.8333, 0.1257], ["N", 0.5, 0.3333, 0.1257], ["N", 0.6667, 0.6667, 0.1257], ["N", 0.8333, 1.0, 0.1257], ["N", 0.6667, 0.1667, 0.1257], ["N", 0.8333, 0.5, 0.1257], ["N", 0.0, 0.8333, 0.1257], ["N", 1.0, 0.3333, 0.1257], ["Ga", 0.1667, 0.6667, 0.1679], ["Ga", 0.3333, 1.0, 0.1679], ["Ga", 0.1667, 0.1667, 0.1679], ["Ga", 0.3333, 0.5, 0.1679], ["Ga", 0.5, 0.8333, 0.1679], ["Ga", 0.5, 0.3333, 0.1679], ["Ga", 0.6667, 0.6667, 0.1679], ["Ga", 0.8333, 1.0, 0.1679], ["Ga", 0.6667, 0.1667, 0.1679], ["Ga", 0.8333, 0.5, 0.1679], ["Ga", 0.0, 0.8333, 0.1679], ["Ga", 1.0, 0.3333, 0.1679], ["N", 0.0, 0.5, 0.1816], ["N", 0.1667, 0.8333, 0.1816], ["N", 0.0, 0.0, 0.1816], ["N", 0.1667, 0.3333, 0.1816], ["N", 0.3333, 0.6667, 0.1816], ["N", 0.3333, 0.1667, 0.1816], ["N", 0.5, 0.5, 0.1816], ["N", 0.6667, 0.8333, 0.1816], ["N", 0.5, 0.0, 0.1816], ["N", 0.6667, 0.3333, 0.1816], ["N", 0.8333, 0.6667, 0.1816], ["N", 0.8333, 0.1667, 0.1816], ["Ga", 0.0, 0.5, 0.2238], ["Ga", 0.1667, 0.8333, 0.2238], ["Ga", 0.0, 0.0, 0.2238], ["Ga", 0.1667, 0.3333, 0.2238], ["Ga", 0.3333, 0.6667, 0.2238], ["Ga", 0.3333, 0.1667, 0.2238], ["Ga", 0.5, 0.5, 0.2238], ["Ga", 0.6667, 0.8333, 0.2238], ["Ga", 0.5, 0.0, 0.2238], ["Ga", 0.6667, 0.3333, 0.2238], ["Ga", 0.8333, 0.6667, 0.2238], ["Ga", 0.8333, 0.1667, 0.2238], ["N", 0.1667, 0.6667, 0.2376], ["N", 0.3333, 1.0, 0.2376], ["N", 0.1667, 0.1667, 0.2376], ["N", 0.3333, 0.5, 0.2376], ["N", 0.5, 0.8333, 0.2376], ["N", 0.5, 0.3333, 0.2376], ["N", 0.6667, 0.6667, 0.2376], ["N", 0.8333, 1.0, 0.2376], ["N", 0.6667, 0.1667, 0.2376], ["N", 0.8333, 0.5, 0.2376], ["N", 0.0, 0.8333, 0.2376], ["N", 1.0, 0.3333, 0.2376], ["H", 0.3333, 1.0, 0.2596], ["H", 0.1667, 0.1667, 0.2596], ["H", 0.3333, 0.5, 0.2596], ["H", 0.5, 0.8333, 0.2596], ["H", 0.6667, 0.6667, 0.2596], ["H", 0.6667, 0.1667, 0.2596], ["H", 0.8333, 0.5, 0.2596], ["H", 0.0, 0.8333, 0.2596], ["H", 1.0, 0.3333, 0.2596], ["O", 0.3535, 0.7015, 0.9619], ["O", 0.9469, 0.7898, 0.8525], ["Y", 0.3343, 0.5081, 0.6706], ["O", 0.6042, 0.8562, 0.9037], ["Y", 0.4618, 0.3067, 0.7338], ["O", 0.997, 0.1289, 0.8361], ["O", 0.3075, 0.1752, 0.9629], ["O", 0.9262, 0.0488, 0.7434], ["O", 0.2933, 0.6482, 0.6986], ["O", 0.6739, 0.6542, 0.9097], ["O", 0.6995, 0.9672, 0.8393], ["Y", 0.3337, 0.4663, 0.7795], ["O", 0.2401, 0.2898, 0.8761], ["O", 0.8394, 0.1611, 0.962], ["Y", 0.8639, 0.1961, 0.8542], ["Y", 0.3462, 0.0517, 0.932], ["O", 0.8827, 0.6826, 0.6428], ["Y", 0.0841, 0.0462, 0.8645], ["O", 0.6872, 0.1221, 0.6911], ["Y", 0.8916, 0.052, 0.7936], ["O", 0.4394, 0.1052, 0.7165], ["O", 0.283, 0.5387, 0.9109], ["La", 0.2158, 0.6953, 0.7437], ["O", 0.8386, 0.7785, 0.7002], ["O", 0.139, 0.4168, 0.7597], ["O", 0.5099, 0.0279, 0.6428], ["La", 0.4929, 0.8588, 0.6723], ["O", 0.482, 0.2908, 0.8092], ["O", 0.3265, 0.6701, 0.6431], ["La", 0.713, 0.7619, 0.8645], ["O", 0.8283, 0.7002, 0.7599], ["La", 0.4656, 0.2593, 0.8629], ["Y", 0.6593, 0.2361, 0.8041], ["La", 0.8749, 0.5361, 0.8628], ["O", 0.0132, 0.4159, 0.8592], ["O", 0.1865, 0.8427, 0.9567], ["Y", 0.5147, 0.8367, 0.8084], ["Y", 0.1268, 0.6425, 0.6718], ["O", 0.6373, 0.5098, 0.8528], ["Y", 0.5035, 0.68, 0.9325], ["O", 0.0943, 0.0387, 0.7018], ["Y", 0.8269, 0.3126, 0.934], ["O", 0.0403, 0.9737, 0.7891], ["O", 0.0065, 0.5768, 0.7668], ["Y", 0.8248, 0.5051, 0.7379], ["O", 0.0107, 0.4768, 0.9595], ["O", 0.4117, 0.6923, 0.7686], ["O", 0.6156, 0.6991, 0.8091], ["La", 0.2587, 0.2928, 0.9265], ["O", 0.6702, 0.8464, 0.6483], ["O", 0.7907, 0.4478, 0.9064], ["O", 0.8128, 0.48, 0.8115], ["Y", 0.6361, 0.5148, 0.8047], ["Y", 0.0372, 0.458, 0.8021], ["La", 0.9706, 0.8154, 0.9264], ["O", 0.407, 0.7931, 0.8521], ["O", 0.6365, 0.4046, 0.7028], ["Y", 0.7986, 0.9935, 0.9306], ["O", 0.6565, 0.3024, 0.9604], ["O", 0.8265, 0.6403, 0.9601], ["O", 0.6092, 0.8558, 0.7156], ["Y", 0.6437, 0.4725, 0.9336], ["O", 0.5366, 0.5072, 0.7588], ["O", 0.4718, 0.4899, 0.9588], ["Y", 0.0318, 0.8576, 0.6709], ["O", 0.6684, 0.3005, 0.7565], ["Y", 0.0235, 0.8959, 0.7397], ["O", 0.1865, 0.3569, 0.642], ["Y", 0.6377, 0.7443, 0.7535], ["O", 0.0026, 0.4733, 0.6424], ["O", 0.9984, 0.0085, 0.6445], ["O", 0.6805, 0.9409, 0.7749], ["Y", 0.1738, 0.6395, 0.9346], ["La", 0.8306, 0.9872, 0.6918], ["Y", 0.8677, 0.3186, 0.674], ["O", 0.1, 0.7738, 0.7071], ["O", 0.0868, 0.7026, 0.8996], ["La", 0.6947, 0.5775, 0.6705], ["O", 0.8634, 0.2393, 0.804], ["La", 0.2254, 0.8331, 0.8609], ["O", 0.4985, 0.5172, 0.6442], ["Y", 0.2305, 0.4776, 0.8636], ["O", 0.4534, 0.2906, 0.9129], ["O", 0.6586, 0.8351, 0.9618], ["Y", 0.2882, 0.0777, 0.7922], ["Y", 0.1763, 0.1864, 0.6662], ["O", 0.7869, 0.1514, 0.901], ["O", 0.1885, 0.8744, 0.7666], ["O", 0.8991, 0.9448, 0.8947], ["Y", 0.1114, 0.246, 0.7311], ["O", 0.6548, 0.2108, 0.8517], ["O", 0.1046, 0.6602, 0.8269], ["Y", 0.5209, 0.1873, 0.6724], ["O", 0.9758, 0.9882, 0.9579], ["O", 0.3142, 0.3437, 0.7018], ["La", 0.9887, 0.7458, 0.8006], ["O", 0.2717, 0.2353, 0.7617], ["O", 0.3458, 0.1729, 0.6456], ["La", 0.5989, 0.0631, 0.741], ["O", 0.1805, 0.8284, 0.645], ["O", 0.4108, 0.0174, 0.8908], ["O", 0.2423, 0.4795, 0.8181], ["O", 0.4823, 0.0281, 0.7903], ["O", 0.1766, 0.0375, 0.9089], ["O", 0.6941, 0.3491, 0.6461], ["Y", 0.5755, 0.9895, 0.8753], ["O", 0.2586, 0.0453, 0.8393], ["O", 0.9997, 0.23, 0.6892], ["O", 0.948, 0.4858, 0.7028]]}, "structure_after_r2scan": {"lattice_angstrom": [[9.567, 5.524, 0.0], [-9.567, 5.524, 0.0], [0.0, 0.0, 46.417]], "sites_fractional": [["Ga", 0.0004, 0.4994, 0.604], ["Ga", 0.1726, 0.8357, 0.6054], ["Ga", 0.0017, 0.0029, 0.6043], ["Ga", 0.1734, 0.3412, 0.6031], ["Ga", 0.3331, 0.6688, 0.6038], ["Ga", 0.3366, 0.1686, 0.6058], ["Ga", 0.5025, 0.5047, 0.605], ["Ga", 0.6664, 0.8354, 0.6082], ["Ga", 0.5003, 0.0046, 0.6038], ["Ga", 0.6727, 0.3401, 0.6063], ["Ga", 0.8455, 0.6728, 0.6039], ["Ga", 0.8354, 0.1679, 0.5959], ["N", 0.166, 0.6668, 0.5902], ["N", 0.3344, 0.0034, 0.5902], ["N", 0.1699, 0.1705, 0.5911], ["N", 0.3393, 0.5061, 0.5896], ["N", 0.5031, 0.8374, 0.5913], ["N", 0.5039, 0.3368, 0.5918], ["N", 0.6737, 0.6728, 0.5923], ["N", 0.8322, 0.9985, 0.5907], ["N", 0.6698, 0.1723, 0.5904], ["N", 0.8359, 0.5019, 0.5901], ["N", 0.0081, 0.8408, 0.5903], ["N", 0.0037, 0.3343, 0.5893], ["Ga", 0.1668, 0.6673, 0.5487], ["Ga", 0.3324, 0.0002, 0.5488], ["Ga", 0.1677, 0.167, 0.5491], ["Ga", 0.3349, 0.5014, 0.5483], ["Ga", 0.5007, 0.8336, 0.5493], ["Ga", 0.5003, 0.3338, 0.5495], ["Ga", 0.6676, 0.6676, 0.5497], ["Ga", 0.8327, 0.9968, 0.5481], ["Ga", 0.6647, 0.1676, 0.5479], ["Ga", 0.8332, 0.5001, 0.5486], ["Ga", 0.0016, 0.8341, 0.5487], ["Ga", 0.0025, 0.3356, 0.5473], ["N", 0.0, 0.5, 0.5347], ["N", 0.1667, 0.8333, 0.5347], ["N", 0.0, 0.0, 0.5347], ["N", 0.1667, 0.3333, 0.5347], ["N", 0.3333, 0.6667, 0.5347], ["N", 0.3333, 0.1667, 0.5347], ["N", 0.5, 0.5, 0.5347], ["N", 0.6667, 0.8333, 0.5347], ["N", 0.5, 0.0, 0.5347], ["N", 0.6667, 0.3333, 0.5347], ["N", 0.8333, 0.6667, 0.5347], ["N", 0.8333, 0.1667, 0.5347], ["Ga", 0.0, 0.5, 0.4926], ["Ga", 0.1667, 0.8333, 0.4926], ["Ga", 0.0, 0.0, 0.4926], ["Ga", 0.1667, 0.3333, 0.4926], ["Ga", 0.3333, 0.6667, 0.4926], ["Ga", 0.3333, 0.1667, 0.4926], ["Ga", 0.5, 0.5, 0.4926], ["Ga", 0.6667, 0.8333, 0.4926], ["Ga", 0.5, 0.0, 0.4926], ["Ga", 0.6667, 0.3333, 0.4926], ["Ga", 0.8333, 0.6667, 0.4926], ["Ga", 0.8333, 0.1667, 0.4926], ["N", 0.1667, 0.6667, 0.4788], ["N", 0.3333, 1.0, 0.4788], ["N", 0.1667, 0.1667, 0.4788], ["N", 0.3333, 0.5, 0.4788], ["N", 0.5, 0.8333, 0.4788], ["N", 0.5, 0.3333, 0.4788], ["N", 0.6667, 0.6667, 0.4788], ["N", 0.8333, 1.0, 0.4788], ["N", 0.6667, 0.1667, 0.4788], ["N", 0.8333, 0.5, 0.4788], ["N", 0.0, 0.8333, 0.4788], ["N", 1.0, 0.3333, 0.4788], ["Ga", 0.1667, 0.6667, 0.4366], ["Ga", 0.3333, 1.0, 0.4366], ["Ga", 0.1667, 0.1667, 0.4366], ["Ga", 0.3333, 0.5, 0.4366], ["Ga", 0.5, 0.8333, 0.4366], ["Ga", 0.5, 0.3333, 0.4366], ["Ga", 0.6667, 0.6667, 0.4366], ["Ga", 0.8333, 1.0, 0.4366], ["Ga", 0.6667, 0.1667, 0.4366], ["Ga", 0.8333, 0.5, 0.4366], ["Ga", 0.0, 0.8333, 0.4366], ["Ga", 1.0, 0.3333, 0.4366], ["N", 0.0, 0.5, 0.4228], ["N", 0.1667, 0.8333, 0.4228], ["N", 0.0, 0.0, 0.4228], ["N", 0.1667, 0.3333, 0.4228], ["N", 0.3333, 0.6667, 0.4228], ["N", 0.3333, 0.1667, 0.4228], ["N", 0.5, 0.5, 0.4228], ["N", 0.6667, 0.8333, 0.4228], ["N", 0.5, 0.0, 0.4228], ["N", 0.6667, 0.3333, 0.4228], ["N", 0.8333, 0.6667, 0.4228], ["N", 0.8333, 0.1667, 0.4228], ["Ga", 0.0, 0.5, 0.3807], ["Ga", 0.1667, 0.8333, 0.3807], ["Ga", 0.0, 0.0, 0.3807], ["Ga", 0.1667, 0.3333, 0.3807], ["Ga", 0.3333, 0.6667, 0.3807], ["Ga", 0.3333, 0.1667, 0.3807], ["Ga", 0.5, 0.5, 0.3807], ["Ga", 0.6667, 0.8333, 0.3807], ["Ga", 0.5, 0.0, 0.3807], ["Ga", 0.6667, 0.3333, 0.3807], ["Ga", 0.8333, 0.6667, 0.3807], ["Ga", 0.8333, 0.1667, 0.3807], ["N", 0.1667, 0.6667, 0.3669], ["N", 0.3333, 1.0, 0.3669], ["N", 0.1667, 0.1667, 0.3669], ["N", 0.3333, 0.5, 0.3669], ["N", 0.5, 0.8333, 0.3669], ["N", 0.5, 0.3333, 0.3669], ["N", 0.6667, 0.6667, 0.3669], ["N", 0.8333, 1.0, 0.3669], ["N", 0.6667, 0.1667, 0.3669], ["N", 0.8333, 0.5, 0.3669], ["N", 0.0, 0.8333, 0.3669], ["N", 1.0, 0.3333, 0.3669], ["H", 0.3333, 1.0, 0.3449], ["H", 0.1667, 0.1667, 0.3449], ["H", 0.3333, 0.5, 0.3449], ["H", 0.5, 0.8333, 0.3449], ["H", 0.6667, 0.6667, 0.3449], ["H", 0.6667, 0.1667, 0.3449], ["H", 0.8333, 0.5, 0.3449], ["H", 0.0, 0.8333, 0.3449], ["H", 1.0, 0.3333, 0.3449], ["Ga", 0.9947, 0.4939, 0.9989], ["Ga", 0.1626, 0.83, 0.9965], ["Ga", 0.9907, 0.9928, 0.9964], ["Ga", 0.1624, 0.3302, 0.0084], ["Ga", 0.3308, 0.6688, 0.0002], ["Ga", 0.3282, 0.1681, 0.0002], ["Ga", 0.4942, 0.4964, 0.9983], ["Ga", 0.6649, 0.8295, 0.0], ["Ga", 0.4987, 0.9966, 0.0078], ["Ga", 0.6616, 0.3267, 0.9993], ["Ga", 0.828, 0.6587, 0.9983], ["Ga", 0.8303, 0.158, 0.0002], ["N", 0.1607, 0.664, 0.013], ["N", 0.3297, 0.9977, 0.0129], ["N", 0.1573, 0.1599, 0.0144], ["N", 0.3301, 0.5, 0.0141], ["N", 0.4979, 0.8301, 0.0154], ["N", 0.497, 0.3318, 0.0136], ["N", 0.6617, 0.6606, 0.0134], ["N", 0.8306, 0.9944, 0.0145], ["N", 0.6659, 0.1635, 0.0147], ["N", 0.8295, 0.4924, 0.0136], ["N", 0.9977, 0.8299, 0.012], ["N", 0.9946, 0.329, 0.0145], ["Ga", 0.1652, 0.6667, 0.055], ["Ga", 0.3305, 0.999, 0.056], ["Ga", 0.1644, 0.1631, 0.0565], ["Ga", 0.3355, 0.502, 0.0565], ["Ga", 0.5006, 0.8317, 0.057], ["Ga", 0.5005, 0.3341, 0.0554], ["Ga", 0.6668, 0.6658, 0.0552], ["Ga", 0.8337, 0.999, 0.0556], ["Ga", 0.6683, 0.1684, 0.0567], ["Ga", 0.833, 0.4998, 0.0552], ["Ga", 0.9993, 0.8327, 0.0543], ["Ga", 0.9974, 0.3334, 0.0567], ["N", 0.0, 0.5, 0.0697], ["N", 0.1667, 0.8333, 0.0697], ["N", 0.0, 0.0, 0.0697], ["N", 0.1667, 0.3333, 0.0697], ["N", 0.3333, 0.6667, 0.0697], ["N", 0.3333, 0.1667, 0.0697], ["N", 0.5, 0.5, 0.0697], ["N", 0.6667, 0.8333, 0.0697], ["N", 0.5, 0.0, 0.0697], ["N", 0.6667, 0.3333, 0.0697], ["N", 0.8333, 0.6667, 0.0697], ["N", 0.8333, 0.1667, 0.0697], ["Ga", 0.0, 0.5, 0.1119], ["Ga", 0.1667, 0.8333, 0.1119], ["Ga", 0.0, 0.0, 0.1119], ["Ga", 0.1667, 0.3333, 0.1119], ["Ga", 0.3333, 0.6667, 0.1119], ["Ga", 0.3333, 0.1667, 0.1119], ["Ga", 0.5, 0.5, 0.1119], ["Ga", 0.6667, 0.8333, 0.1119], ["Ga", 0.5, 0.0, 0.1119], ["Ga", 0.6667, 0.3333, 0.1119], ["Ga", 0.8333, 0.6667, 0.1119], ["Ga", 0.8333, 0.1667, 0.1119], ["N", 0.1667, 0.6667, 0.1257], ["N", 0.3333, 1.0, 0.1257], ["N", 0.1667, 0.1667, 0.1257], ["N", 0.3333, 0.5, 0.1257], ["N", 0.5, 0.8333, 0.1257], ["N", 0.5, 0.3333, 0.1257], ["N", 0.6667, 0.6667, 0.1257], ["N", 0.8333, 1.0, 0.1257], ["N", 0.6667, 0.1667, 0.1257], ["N", 0.8333, 0.5, 0.1257], ["N", 0.0, 0.8333, 0.1257], ["N", 1.0, 0.3333, 0.1257], ["Ga", 0.1667, 0.6667, 0.1679], ["Ga", 0.3333, 1.0, 0.1679], ["Ga", 0.1667, 0.1667, 0.1679], ["Ga", 0.3333, 0.5, 0.1679], ["Ga", 0.5, 0.8333, 0.1679], ["Ga", 0.5, 0.3333, 0.1679], ["Ga", 0.6667, 0.6667, 0.1679], ["Ga", 0.8333, 1.0, 0.1679], ["Ga", 0.6667, 0.1667, 0.1679], ["Ga", 0.8333, 0.5, 0.1679], ["Ga", 0.0, 0.8333, 0.1679], ["Ga", 1.0, 0.3333, 0.1679], ["N", 0.0, 0.5, 0.1816], ["N", 0.1667, 0.8333, 0.1816], ["N", 0.0, 0.0, 0.1816], ["N", 0.1667, 0.3333, 0.1816], ["N", 0.3333, 0.6667, 0.1816], ["N", 0.3333, 0.1667, 0.1816], ["N", 0.5, 0.5, 0.1816], ["N", 0.6667, 0.8333, 0.1816], ["N", 0.5, 0.0, 0.1816], ["N", 0.6667, 0.3333, 0.1816], ["N", 0.8333, 0.6667, 0.1816], ["N", 0.8333, 0.1667, 0.1816], ["Ga", 0.0, 0.5, 0.2238], ["Ga", 0.1667, 0.8333, 0.2238], ["Ga", 0.0, 0.0, 0.2238], ["Ga", 0.1667, 0.3333, 0.2238], ["Ga", 0.3333, 0.6667, 0.2238], ["Ga", 0.3333, 0.1667, 0.2238], ["Ga", 0.5, 0.5, 0.2238], ["Ga", 0.6667, 0.8333, 0.2238], ["Ga", 0.5, 0.0, 0.2238], ["Ga", 0.6667, 0.3333, 0.2238], ["Ga", 0.8333, 0.6667, 0.2238], ["Ga", 0.8333, 0.1667, 0.2238], ["N", 0.1667, 0.6667, 0.2376], ["N", 0.3333, 1.0, 0.2376], ["N", 0.1667, 0.1667, 0.2376], ["N", 0.3333, 0.5, 0.2376], ["N", 0.5, 0.8333, 0.2376], ["N", 0.5, 0.3333, 0.2376], ["N", 0.6667, 0.6667, 0.2376], ["N", 0.8333, 1.0, 0.2376], ["N", 0.6667, 0.1667, 0.2376], ["N", 0.8333, 0.5, 0.2376], ["N", 0.0, 0.8333, 0.2376], ["N", 1.0, 0.3333, 0.2376], ["H", 0.3333, 1.0, 0.2596], ["H", 0.1667, 0.1667, 0.2596], ["H", 0.3333, 0.5, 0.2596], ["H", 0.5, 0.8333, 0.2596], ["H", 0.6667, 0.6667, 0.2596], ["H", 0.6667, 0.1667, 0.2596], ["H", 0.8333, 0.5, 0.2596], ["H", 0.0, 0.8333, 0.2596], ["H", 1.0, 0.3333, 0.2596], ["O", 0.3439, 0.6948, 0.9619], ["O", 0.9251, 0.7755, 0.8522], ["Y", 0.3367, 0.5114, 0.6712], ["O", 0.589, 0.8477, 0.9039], ["Y", 0.4458, 0.2967, 0.7341], ["O", 0.977, 0.1144, 0.8349], ["O", 0.2942, 0.1664, 0.9626], ["O", 0.9107, 0.0441, 0.7424], ["O", 0.2771, 0.6393, 0.6984], ["O", 0.6673, 0.6498, 0.9104], ["O", 0.6806, 0.9565, 0.8393], ["Y", 0.3159, 0.4556, 0.7793], ["O", 0.2119, 0.2774, 0.8766], ["O", 0.8298, 0.1549, 0.9616], ["Y", 0.8467, 0.1841, 0.8534], ["Y", 0.3289, 0.0422, 0.9313], ["O", 0.8862, 0.6821, 0.6425], ["Y", 0.067, 0.0385, 0.8641], ["O", 0.6746, 0.1175, 0.6911], ["Y", 0.8756, 0.0438, 0.7923], ["O", 0.4247, 0.097, 0.7157], ["O", 0.2686, 0.5287, 0.9113], ["La", 0.1991, 0.6841, 0.7436], ["O", 0.8371, 0.7783, 0.6989], ["O", 0.1232, 0.4092, 0.7597], ["O", 0.5031, 0.0312, 0.6423], ["La", 0.4799, 0.86, 0.6721], ["O", 0.4622, 0.277, 0.8093], ["O", 0.3227, 0.6681, 0.643], ["La", 0.6978, 0.7543, 0.864], ["O", 0.8133, 0.6925, 0.7584], ["La", 0.4496, 0.2453, 0.8628], ["Y", 0.6419, 0.2252, 0.8037], ["La", 0.8553, 0.5238, 0.8623], ["O", 0.9955, 0.4048, 0.858], ["O", 0.1773, 0.8354, 0.9565], ["Y", 0.4979, 0.8273, 0.8082], ["Y", 0.1147, 0.6371, 0.6714], ["O", 0.6154, 0.4974, 0.8532], ["Y", 0.4925, 0.6718, 0.9326], ["O", 0.0856, 0.0392, 0.7019], ["Y", 0.8169, 0.3062, 0.9336], ["O", 0.0235, 0.9646, 0.7876], ["O", 0.9866, 0.5633, 0.7666], ["Y", 0.8043, 0.495, 0.739], ["O", 0.0021, 0.4705, 0.9595], ["O", 0.3962, 0.6823, 0.7685], ["O", 0.603, 0.6928, 0.8089], ["La", 0.2421, 0.2846, 0.9259], ["O", 0.6618, 0.8528, 0.6477], ["O", 0.7708, 0.432, 0.9059], ["O", 0.7909, 0.4694, 0.8108], ["Y", 0.6131, 0.5017, 0.8056], ["Y", 0.0209, 0.4485, 0.8022], ["La", 0.953, 0.8032, 0.9252], ["O", 0.3903, 0.7828, 0.8521], ["O", 0.6184, 0.3943, 0.7028], ["Y", 0.7858, 0.9854, 0.9301], ["O", 0.6476, 0.2962, 0.9605], ["O", 0.8164, 0.6296, 0.96], ["O", 0.593, 0.8428, 0.7147], ["Y", 0.6299, 0.4624, 0.9332], ["O", 0.5201, 0.4962, 0.7594], ["O", 0.4639, 0.4845, 0.9592], ["Y", 0.0336, 0.8619, 0.6707], ["O", 0.6472, 0.2881, 0.7564], ["Y", 0.0111, 0.8895, 0.7388], ["O", 0.1901, 0.3627, 0.642], ["Y", 0.6206, 0.7337, 0.7535], ["O", 0.992, 0.4643, 0.6422], ["O", 0.9942, 0.0086, 0.6439], ["O", 0.6635, 0.9306, 0.7745], ["Y", 0.1639, 0.6338, 0.9346], ["La", 0.8189, 0.9818, 0.6916], ["Y", 0.8551, 0.3148, 0.6744], ["O", 0.098, 0.7742, 0.7062], ["O", 0.071, 0.6907, 0.8997], ["La", 0.6992, 0.5728, 0.6711], ["O", 0.8458, 0.2294, 0.8035], ["La", 0.2076, 0.8229, 0.8607], ["O", 0.5035, 0.5213, 0.6446], ["Y", 0.2124, 0.4703, 0.8637], ["O", 0.4362, 0.2823, 0.9125], ["O", 0.647, 0.8288, 0.9618], ["Y", 0.27, 0.067, 0.7918], ["Y", 0.1665, 0.188, 0.6665], ["O", 0.775, 0.1435, 0.9008], ["O", 0.1711, 0.8635, 0.7662], ["O", 0.884, 0.9379, 0.894], ["Y", 0.0981, 0.2399, 0.7306], ["O", 0.6395, 0.2004, 0.8513], ["O", 0.0872, 0.65, 0.8265], ["Y", 0.5102, 0.1868, 0.6726], ["O", 0.9644, 0.9792, 0.9576], ["O", 0.3026, 0.3403, 0.702], ["La", 0.9698, 0.7364, 0.7999], ["O", 0.2544, 0.2264, 0.7614], ["O", 0.3342, 0.1697, 0.6456], ["La", 0.5807, 0.0513, 0.7409], ["O", 0.1807, 0.8277, 0.6448], ["O", 0.397, 0.0114, 0.8902], ["O", 0.2263, 0.4683, 0.8183], ["O", 0.4656, 0.017, 0.7898], ["O", 0.1603, 0.0239, 0.9077], ["O", 0.6866, 0.3468, 0.6459], ["Y", 0.5593, 0.9791, 0.8752], ["O", 0.2365, 0.0313, 0.8386], ["O", 0.9888, 0.228, 0.6886], ["O", 0.925, 0.4875, 0.7016]]}, "definitions": "The barrier for holes is the channel's valence edge less the insulator's, and that for electrons is the insulator's conduction edge less the channel's. By our own rule, the glass's valence edge passes over one filled level for every 20 anions, which in oxides usually puts it 0.2 to 0.7 eV under the highest, and with nitrogen can put it further. Its conduction edge passes over up to as many empty levels that are spread over fewer than ten atoms.", "run_times": ["r²SCAN and HSE06 on the channel's crystal (4 atoms): 11 s on 16 vCPUs (Intel Xeon).", "melt, quench and vibrations of the glass with PET-MAD, 6 runs (100 atoms): 832 to 2,597 s each on 4 vCPUs (AMD EPYC, Intel Xeon).", "r²SCAN relaxation of the glass in the DFT code, 6 runs (100 atoms): 227 to 1,230 s each on 16 vCPUs (AMD EPYC, Intel Xeon).", "levels of the glass in the DFT code, once with HSE06 and twice with dielectric-dependent PBE0, 6 runs (100 atoms): 257 to 432 s each on 16 vCPUs (AMD EPYC, Intel Xeon).", "melt and quench of the insulator on the channel with PET-MAD, 10 runs (277 atoms): 677 to 1,670 s each on 16 vCPUs (AMD EPYC, Intel Xeon).", "r²SCAN relaxation of the stack in the DFT code, 10 runs (367 atoms): 341 to 1,315 s each on 16 vCPUs (Intel Xeon)."]}